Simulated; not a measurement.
{"formula": "RbBr", "space_group": "Fm-3m", "property": "the optical frequencies, with the atoms that move in each", "method": {"name": "lattice dynamics at Γ, starting from the crystal as relaxed in LAK", "program": "VASP 6.6.1", "run_in": "LAK", "as_run": ["VASP calculated the vibrations at Γ from displacements in LAK, for the relaxed crystal."], "in_general": "The harmonic frequencies at the zone centre of the primitive cell are calculated in the ground state's own method and magnetic order, for a metal or an insulator. They leave out the longitudinal shift, anharmonicity and the rest of the zone, so they can't show that a crystal is stable. Against 15 or more crystals' measurements, r²SCAN's and HSE06's highest frequency was typically 2 or 3% off, more if soft. Our DFT code gives the force constants, or VASP the forces on displaced atoms, from which our own scripts take them. The scripts impose the crystal's symmetry and the acoustic sum rule, and find the modes."}, "notes": ["VASP calculated the vibrations at Γ from displacements in LAK, for the relaxed crystal."], "structure": {"cell": {"a": 6.862}, "sites": [["Rb", "4a", 0, 0, 0], ["Br", "4b", 0.5, 0.5, 0.5]], "relaxed_in": "LAK", "starting_structure": "a measured one from the Crystallography Open Database"}, "values": {"lowest_optical_vibration_at_Γ_in_cm⁻¹": 98, "highest_vibration_at_Γ_without_the_longitudinal_shift_in_cm⁻¹": 98}, "notes_on_the_results": {"notes": ["Optical vibrations at Γ in cm⁻¹: 98 (×3). Its kinetic energy is 52% Br and 48% Rb. In a polar crystal these are the transverse frequencies.", "Each element's frequency in cm⁻¹, if one of its atoms moved in every primitive cell, all in step, with the other atoms held, as a root mean square over sites and directions: Rb 68 and Br 70. The root mean square of all the frequencies at Γ, with the three acoustic ones as zero, is 69 cm⁻¹."]}, "run_times": {"this_calculation": ["VASP, LAK forces in one displaced cell for Γ phonons, 2 runs (2 atoms, 5×5×5 k-mesh): 31 to 32 s each on 16 vCPUs (AMD EPYC)."]}}